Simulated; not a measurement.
{"formula": "BaP3", "space_group": "C2/m", "property": "point defect", "of": {"defect": "C on P's site", "site": ["P", "4i", 0.4079, 0, 0.0194]}, "method": {"name": "HSE06 supercell at one k-point, with the atoms held where r²SCAN+rVV10 left them after a search in PBEsol, and corrected for its size", "program": "VASP 6.6.1, with our DFT code for the band gap and the permittivities, and pydefect 0.10.1 for the correction", "known_error": "Only two deep acceptors' levels were checked, which were 0.06 and 0.13 eV deeper than measured."}, "notes": ["Charges from +3 to −1 were calculated, in a supercell of 48 atoms whose images lie 9.5 Å apart. There, at one mean-value k-point, away from Γ, VASP relaxed 15 defect structures with PBEsol, and then, with r²SCAN+rVV10, the best at each charge that the defect held. A relaxation stops, often at its first step in the second functional, once it is predicted to gain under 4 meV more in the first or 8 meV in the second, and that gain is counted. One that runs out of steps may have up to 50 meV left. The size correction (after Kumagai and Oba) uses a static permittivity of 12.2 to 15.1 by axis. Of two sites it is on the one that is lowest at a charge of −1, by 0.44 eV in PBEsol. Its other charges were started only there, and on another site its levels may differ.", "Only the nearest neighbours are listed, so longer bonds may be left out."], "caution": "The crystal's structure or ground state is in some doubt; see the notes after the results.", "structure": {"cell": {"a": 11.673, "b": 7.664, "c": 4.764, "beta": 112.63}, "sites": [["Ba", "4i", 0.1729, 0, 0.3139], ["P", "4i", 0.4079, 0, 0.0194], ["P", "8j", 0.0839, 0.2669, 0.7095]], "relaxed_in": "r²SCAN+rVV10", "starting_structure": "a calculated one from the Materials Project"}, "values": {"host_band_gap_eV": 1.17, "stable_charges": [1, 0, -1], "transition_levels": [{"charges": "+1/0", "above_valence_band_eV": 0.26, "below_conduction_band_eV": 0.91}, {"charges": "0/-1", "above_valence_band_eV": 0.81, "below_conduction_band_eV": 0.36}]}, "ground_state": {"method": "r²SCAN+rVV10", "program": "our DFT code", "energy_above_hull_meV_per_atom": 0, "magnetic_order": "none"}, "notes_on_the_results": {"notes": ["VASP then ran HSE06 on five of the defect's structures and on the perfect cell, with the atoms held. Those are the states that were stable in r²SCAN or might become so, and the hybrid hasn't tested any other charge. The valence-band top is the perfect cell's highest level, moved by r²SCAN's step from its k-point to the true top, and the gap of 1.2 eV is HSE06's by our DFT code.", "As the Fermi level rises through the gap, the defect's charge goes from +1 to 0, then −1. (+1/0) lies 0.26 eV above the valence-band top and 0.91 eV below the conduction-band bottom. (0/−1) lies 0.81 eV above the valence-band top and 0.36 eV below the conduction-band bottom.", "Counting from the valence-band top, the study from r²SCAN+rVV10's energies, in the same gap, has (+1/0) at 0.27 eV; (0/−1) at 0.81 eV.", "At a charge of −1, it has 3 P at 1.82 Å, where P had 3 P at 2.19 to 2.23 Å, and lies 0.3 Å off the site. At a charge of 0, with one unpaired electron and 54% of the atoms' spin on one C, it has 3 P at 1.81 Å, where P had 3 P at 2.19 to 2.23 Å, and lies 0.6 Å off the site. At a charge of +1, it has 3 P at 1.74 to 1.81 Å, where P had 3 P at 2.19 to 2.23 Å, and lies 0.7 Å off the site.", "The remaining notes are on the crystal's structure and ground state.", "At its size, the gap in r²SCAN+rVV10 is typically 20 to 40% too narrow, by our tests, and can be under half the real one."]}, "run_times": {"this_property": ["Our DFT code, r²SCAN single point, 2 runs (8 atoms): 3 s (45 k-points) and 5 s (192 k-points) on 4 vCPUs (AMD EPYC).", "Our DFT code, r²SCAN single point with band energies (8 atoms, 120 k-points, bands at 188 k-points): 5 s on 16 vCPUs (AMD EPYC).", "Our DFT code, r²SCAN single point with band energies, 4 runs (8 atoms): from 4 s (120 k-points, bands at 17 k-points) to 5 s (96 k-points, bands at 4 k-points) on 4 vCPUs (AMD EPYC), summing to 19 s.", "Our DFT code, HSE06 single point with band energies (8 atoms, 90 k-points, bands at 4 k-points): 1.9 min on 16 vCPUs (Intel Xeon).", "Our DFT code, r²SCAN DFPT Γ-point phonons, permittivity and Born charges with their ground state (8 atoms, 120 k-points, further k-points of its own for the field's response): 40 s on 16 vCPUs (Intel Xeon).", "pydefect, finite-size charge corrections, 39 runs: 1 to 4 s each on 4 vCPUs, summing to 94 s.", "Its runs, timed or not, include those on the perfect crystal, and the semilocal search for the defect's structures."]}}